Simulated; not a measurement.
{"formula": "Cu2ZnSiSe2S2", "space_group": "C2", "property": "large polarons", "method": {"name": "r²SCAN, by Fröhlich's model and Feynman's solution of it, from the band masses, the Born charges and the vibrations at Γ", "program": "dft", "known_error": "In our tests on six simple semiconductors and halides, the electrons' coupling lay within 20% of the value that follows from measurements in five (listed by Devreese, arXiv:cond-mat/0004497) and was half of it in CuCl (whose measured phonon we took from memory), and holes, edges of d or f bands and compounds of Pb, Bi or Po weren't tested."}, "notes": ["Spin–orbit coupling is left out. Where an edge is made of the levels of Se, other than s levels, it can change that carrier's mass severalfold, and the other values change with the mass.", "Masses are in electron masses, at the polar phonons' energy from each band edge, and α is the Fröhlich coupling. The model leaves out short-range forces, which can trap a carrier whatever its α.", "The remaining notes are on the crystal's structure and ground state.", "r²SCAN puts Cu's and Ag's filled d levels too high, so such a compound's gap is typically 0.6 to 1.1 eV too narrow, and can close."], "caution": "Some of these results are doubtful; see the notes after them.", "structure": {"cell": {"a": 12.006, "b": 5.363, "c": 5.373, "beta": 116.04}, "sites": [["Cu", "4c", 0.2502, 0, 0.2811], ["Zn", "2a", 0, 0.4911, 0], ["Si", "2b", 0, 0.0148, 0.5], ["Se", "4c", 0.1277, 0.7682, 0.8631], ["S", "4c", 0.1204, 0.2381, 0.3859]], "relaxed_in": "r²SCAN", "starting_structure": "a calculated one from the Open Quantum Materials Database"}, "values": {"electron_frohlich_coupling": 0.288, "electron_polaron_binding_meV": 9.8, "electron_polaron_mass_m_e": 0.2, "hole_frohlich_coupling": 0.599, "hole_polaron_binding_meV": 20, "hole_polaron_mass_m_e": 0.91, "mean_longitudinal_polar_phonon_meV": 34}, "ground_state": {"method": "r²SCAN", "program": "dft", "energy_above_hull_meV_per_atom": 10, "magnetic_order": "none"}, "notes_on_the_results": {"notes": ["ε∞ is 7.48 and ε₀ is 9.85, and 1/ε∞ − 1/ε₀, as a mean over directions, is 0.0322. The longitudinal polar modes that screen most lie between 19 and 61 meV. One mean stands for them only roughly.", "Electrons, at Γ: the conductivity mass is 0.19, and α uses ⟨√m⟩² = 0.19. Summed over the polar modes, α is 0.29, and with a mean phonon of 34 meV the length √(ħ/2mω) is 24.5 Å. The polaron is bound by 9.8 meV, and its mass is 0.20.", "Holes, at Γ: the conductivity mass is 0.81, and α uses ⟨√m⟩² = 0.79, over 2 bands. Summed over the polar modes, α is 0.60, and with a mean phonon of 34 meV the length √(ħ/2mω) is 11.9 Å. The polaron is bound by 20.5 meV, and its mass is 0.91. By direction and band, the masses run from about 0.24 to 3.2 or more, so one mass stands for them only roughly.", "With so narrow a calculated gap, ε∞ and a light band's mass can be far off, and the polarons' values with them."]}, "run_times": {"this_property": ["r²SCAN DFPT Γ-point phonons, permittivity and Born charges with their ground state (8 atoms, 128 k-points, further k-points of its own for the field's response): 6 s on one H100 GPU.", "r²SCAN single point with band energies, 2 runs (8 atoms, 60 k-points): 13 s (bands at 22 k-points) and 23 s (bands at 105 k-points) on 4 vCPUs (AMD EPYC).", "Together these used 2.4 vCPU-minutes and 6 s of an H100."]}}